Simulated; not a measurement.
{"formula": "SrPt3Al2", "space_group": "P6/mmm", "property": "electron–phonon coupling and superconductivity", "method": {"name": "An attempt at harmonic phonons and their coupling to the electrons by linear response in r²SCAN, without spin–orbit coupling, and then at the isotropic Eliashberg equations, with an assumed μ* of 0.13, the conventional value (arXiv:cond-mat/9604124), which we take at the phonons' root mean square energy", "program": "dft", "known_error": "In our tests, several metals that have been made had an imaginary phonon in PBEsol, and of the 48 that didn't, three had one in r²SCAN."}, "notes": ["The DFT code relaxed the crystal again in r²SCAN, where its volume is the same. Linear response gave its harmonic phonons and their coupling to the electrons, on a mesh that stands for a supercell 20 Å wide. The electrons' smearing of 0.4 eV, with which the phonons were calculated, can hide a weak charge-density wave. For the sums over the Fermi surface, the phonons and their coupling were interpolated onto a much denser mesh.", "Spin–orbit coupling is left out, which may matter with Pt."], "caution": "Some of these results are doubtful; see the notes after them.", "structure": {"cell": {"a": 5.69, "c": 3.902}, "sites": [["Sr", "1a", 0, 0, 0], ["Pt", "3g", 0.5, 0, 0.5], ["Al", "2c", "1/3", "2/3", 0]], "relaxed_in": "r²SCAN", "starting_structure": "a measured one from the Crystallography Open Database"}, "values": {"electron_phonon_coupling_lambda": null, "superconducting_temperature_K": null}, "ground_state": {"method": "r²SCAN", "program": "dft", "energy_above_hull_meV_per_atom": 0, "magnetic_order": "none"}, "notes_on_the_results": {"notes": ["No value is given. Its phonons are real at the calculated wavevectors but come out imaginary between them, as they do in a crystal that is nearly unstable, or on a mesh that is too coarse. There were 3 runs, in which the phonons' mesh, the k-points and the Fermi surface's mesh stood for supercells of the following widths. At 11, 34 and 91 Å, some phonons came out imaginary between the calculated wavevectors, and λ was 0.26. At 16, 31 and 94 Å, some phonons came out imaginary between the calculated wavevectors. At 20, 39 and 117 Å, some phonons came out imaginary between the calculated wavevectors, and λ was 0.28. No larger mesh was tried, by our limits on a calculation's memory and time.", "The run's numbers follow all the same. They may be far off.", "Coupling: λ = 0.28, with 0.25 states per eV per atom at r²SCAN's Fermi level. The phonons that couple have a logarithmic mean of 12.2 meV and a root mean square of 18.9 meV, so λ⟨ω²⟩ = 100 meV². That product goes inversely as the mass of the atoms that move, so it weighs light atoms most, and compares the strength of scattering only between crystals of like masses. The highest phonon is 50.1 meV.", "Phonons under 10.3 meV give half of λ. By wavevector, the 37% of the zone that couples most strongly gives half. The three lowest of the 18 branches give 38%. By the atoms that move, Sr gives 0.04, Pt gives 0.17 and Al gives 0.07.", "Transition: the isotropic Eliashberg equations give none down to 0.1 K with an assumed repulsion of μ* = 0.13, or even 0.10.", "The coupling makes the electrons 1 + λ = 1.28 times as heavy, and with that their heat capacity over the temperature is γ = 4.46 mJ/(mol K²) per formula unit. The bands alone give a plasma energy of E = 5.7 eV and a Fermi speed of v = 0.97 × 10⁶ m/s, in the mean over directions. With no isotropic transition, no gap, penetration depth or coherence length is given.", "With an eighth of the points on the mesh for the Fermi surface, λ comes out within 1%. The density of states on the mesh for the Fermi surface is 3% below the converged one, so λ is probably about as much too low. The figure that is given for the states at the Fermi level is the converged one, and not the mesh's. These numbers are from the run at 20, 39 and 117 Å. At q = (0.5, 0, 0.5) in the reciprocal axes of the cell that is given, where a distortion would double the primitive cell, the phonons are merely interpolated, so an instability there could be missed. The usual correction of the interpolated phonons, from the Fermi surface's mesh, couldn't be had, so they are interpolated plainly, which can put λ a fifth or more off."]}, "run_times": {"this_property": ["r²SCAN single point, 2 runs (6 atoms): 7 s (96 k-points) and 14 s (1,053 k-points) on 4 vCPUs (AMD EPYC).", "r²SCAN relaxation (6 atoms, 490 k-points, 5 steps): 15 s on 4 vCPUs (AMD EPYC).", "r²SCAN relaxation (6 atoms, 1,053 k-points, 4 steps): 7 s on 16 vCPUs (AMD EPYC).", "r²SCAN DFPT electron–phonon coupling with its ground state, Boltzmann resistivity and Eliashberg equations (6 atoms, 324 k-points, 12-point q-mesh, 6,144-point fine k- and q-mesh): 25 min on 16 vCPUs (AMD EPYC).", "r²SCAN DFPT electron–phonon coupling with its ground state, Boltzmann resistivity and Eliashberg equations (6 atoms, 640 k-points, 80-point q-mesh, 17,280-point fine k- and q-mesh): 59 min on 60 vCPUs (AMD EPYC).", "r²SCAN DFPT electron–phonon coupling with its ground state, Boltzmann resistivity and Eliashberg equations, stopped early after an imaginary phonon (6 atoms, 288 k-points, 36-point q-mesh): 14 min on 60 vCPUs (AMD EPYC).", "Together these used 80 vCPU-hours."]}}